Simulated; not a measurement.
{"formula": "LiFeSi2O6", "space_group": "P2_1/c", "property": "band gap", "method": {"name": "HSE06, without phonons or spin–orbit coupling", "program": "dft", "known_error": "In our tests on 44 magnetic insulators of 3d metals, HSE06 missed the measured gap, mostly an edge of absorption, by 0.7 eV on average, and was usually too wide."}, "notes": ["HSE06's band edges were sought on its k-mesh, at points where the ground state's bands lie at or near their edges, and where its own levels pointed to a narrower gap. So a place that symmetry doesn't fix is usually taken from those bands, and is only rough.", "Excitations within a partly filled d shell can absorb light far below this gap.", "Coordinates of k are in the reciprocal axes of the conventional cell.", "The remaining notes are on the crystal's structure and ground state.", "r²SCAN+U can choose the wrong magnetic order, or give one to a crystal that really has none."], "structure": {"cell": {"a": 9.27, "b": 8.715, "c": 5.267, "beta": 102.19}, "sites": [["Li", "4e", 0.249, 0.002, 0.0143], ["Fe", "4e", 0.2502, 0.6467, 0.016], ["Si", "4e", 0.0484, 0.1612, 0.2684], ["Si", "4e", 0.4508, 0.1617, 0.7029], ["O", "4e", 0.1087, 0.2336, 0.0245], ["O", "4e", 0.1167, 0.5081, 0.8016], ["O", "4e", 0.1321, 0.6666, 0.2975], ["O", "4e", 0.3682, 0.6647, 0.733], ["O", "4e", 0.3762, 0.5014, 0.2348], ["O", "4e", 0.3957, 0.2206, 0.4042]], "relaxed_in": "r²SCAN+U (U = 2.5 eV on Fe)", "starting_structure": "a measured one from the Crystallography Open Database"}, "values": {"band_gap_eV": 4.06, "gap_type": "indirect", "valence_top_at": "near k = (0.19, 0.5, −0.2)", "conduction_bottom_at": "near k = (0.3, 0.5, −0.43)", "least_direct_gap_eV": 4.1, "least_direct_gap_at": "zone-boundary point k = (0, 0.5, 0)", "sizes_of_the_largest_moments_within_atomic_spheres_μB": {"Fe": 4.01, "O": 0.12}}, "ground_state": {"method": "r²SCAN+U", "program": "dft", "energy_above_hull_meV_per_atom": 0, "band_gap_eV": 2.95, "magnetic_order": "antiferromagnetic"}, "notes_on_the_results": {"notes": ["At their nearest, the two edges' k-points lie 0.28 Å⁻¹ apart."]}, "run_times": {"this_property": ["HSE06 single point with band energies (40 atoms, 20 k-points, bands at 8 k-points, spin-polarised): 1.9 min on 16 vCPUs (AMD EPYC)."]}}